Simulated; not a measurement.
{"material": "amorphous SiO₂/largely crystalline HfO₂ with an oxide layer of 75% Y and 25% Tl", "family": "dipole layers between amorphous silica and largely crystalline hafnia", "design": {"dopant": "Tl", "codopant": "Y", "share": 75}, "added_cations_1e14_per_cm2": {"Tl": 1.81, "Y": 5.44}, "method": "Learned potentials made this structure. NEP89 quenched the two films, and PET-MAD relaxed them, and then, with every mass set to 25 u, melted the middle of the stack at 5000 K, held it at 3200 K for 4.5 ps, cooled it to 1400 K in 9 ps and then to 100 K, and relaxed it. r²SCAN at 500 eV (PAW, Γ point, dipole correction) then relaxed it for up to 12 steps, towards 0.12 eV/Å. Atoms tagged 0 stayed where the potentials put them, and those tagged 2 moved as one body. The undoped stacks' and crystalline oxides' values were calculated beforehand in the DFT code, with the same PAW files. A threshold shift is the vacuum step of a blank, which is the same stack with a layer of HfO₂, less this stack's.", "check_against_measurements": "This method missed its check: for six elements, differences between mean shifts were 0.32 V off, where 0.25 was allowed and predicting no change gives 0.44. That supports a large change's direction, and not its size. The other quantities are unchecked. No measured shift was compared for Tl. Measured with Y alone, in other stacks: −0.14 V for 0.1 nm of its oxide, and −0.22 V for 0.7 nm (Zheng et al., IEEE Transactions on Electron Devices, 2022).", "limits": "There is no silicon channel, gate metal or fixed charge, and the layer was put at the interface by hand. The potentials have no explicit long-range electrostatics. PET-MAD's energies favour large dipoles more than r²SCAN's do, so it probably exaggerates differences between layers. The slab's free faces can set its gap. The melt's height is fixed by an assumed volume for each oxide, which the added thickness mostly repeats.", "note": "This is one small glass. Its step scatters from glass to glass by 0.6 to 1.2 V, depending on the layer, so only the mean of many is a prediction. A state's shares are as the DFT code divides it among the atoms, and another division would give other shares.", "zero_of_the_shifts": "The blank only adds HfO₂ to HfO₂, which should shift nothing, yet its vacuum step lies 0.26 ± 0.05 V from that of the stack with no layer, for an unknown cause. So the zero of these shifts is unsure by about that much, and those from the blank were mostly more negative than the measured ones.", "threshold_shift_of_all_cells_V": {"mean": -0.614, "standard_error": 0.071, "cells": 126, "mean_from_the_stack_with_no_layer": -0.345}, "r2SCAN": {"vacuum_step_hafnia_less_silica_eV": -1.082, "slab_gap_eV": 4.046, "highest_filled_state_shares": {"Si": 0.0, "O": 0.95, "Hf": 0.03, "Tl": 0.0, "Y": 0.02}, "lowest_empty_state_shares": {"Si": 0.02, "O": 0.39, "Hf": 0.04, "Tl": 0.48, "Y": 0.08}, "threshold_shift_V": -0.311, "largest_force_left_eV_per_angstrom": 0.083, "dopants": {"Tl": {"effective_coordination_number": 4.58, "oxygen_bond_angstrom": 2.728, "share_of_its_oxygens_on_Si": 0.89, "share_of_its_oxygens_on_Hf": 0.11}, "Y": {"effective_coordination_number": 5.5, "oxygen_bond_angstrom": 2.284, "share_of_its_oxygens_on_Si": 0.31, "share_of_its_oxygens_on_Hf": 0.69}}, "Si_O_Si_bridges": 45, "oxygens_on_one_Si": 6, "O_O_bonds": 0}, "structure_from_the_learned_potentials": {"cell_angstrom": [10.5, 10.5, 29.0], "elements": "Si O O O O O O O O O Si Si O Si O O O O O Si O O Si Si Si O O Si O O O O O Si Si Si Si O O O Si O Si O O Si O Si O O O O O O O Si Si O O Si O Si Si O O Si O O O O O Si Hf Hf O Hf Hf O O O Hf O Hf O O O O O O O O O O O Hf Hf O O O O O O O O O O O Hf O O O Hf O Hf Hf O Hf O O Hf O Hf Hf O O Hf O O Hf O O Hf Hf O Hf O O O Hf O Hf O O Hf Tl Y O O O O Y Y O Y O O O Y O Tl O Y", "tags": "010010000000111110100001100110100011110101010110101010110010011000011110111212122212222222211122112221121221121212111212122211122111212111121221111111111111111111", "positions_angstrom": [[1.001, 0.464, 6.229], [0.775, 9.125, 9.927], [0.733, 9.462, 5.602], [10.414, 1.648, 5.887], [2.596, 8.546, 11.831], [9.079, 9.995, 8.566], [3.467, 5.588, 7.441], [7.79, 6.24, 5.241], [2.524, 7.428, 5.616], [0.857, 7.606, 7.554], [3.625, 1.691, 6.692], [9.263, 5.832, 5.823], [6.632, 1.088, 12.277], [3.725, 7.884, 12.838], [6.951, 6.183, 11.957], [7.218, 3.674, 12.084], [5.495, 4.563, 10.265], [1.061, 4.887, 7.79], [0.377, 10.103, 12.294], [0.24, 6.236, 8.183], [2.949, 3.075, 7.179], [9.174, 3.035, 7.92], [0.988, 7.881, 5.951], [6.907, 4.918, 11.015], [2.983, 4.825, 12.776], [4.939, 6.402, 5.292], [7.831, 2.153, 5.862], [0.117, 1.137, 11.761], [0.169, 6.147, 9.827], [4.55, 7.909, 7.373], [4.707, 2.007, 10.056], [6.599, 3.22, 7.92], [0.977, 0.293, 7.834], [2.572, 4.368, 8.053], [7.66, 2.14, 11.68], [0.09, 10.356, 9.1], [0.234, 5.979, 11.464], [7.237, 9.112, 10.448], [10.41, 6.859, 5.231], [5.167, 8.386, 12.206], [3.802, 6.824, 6.408], [7.837, 2.226, 10.055], [9.294, 2.764, 6.297], [7.95, 4.776, 9.735], [5.089, 1.95, 6.025], [5.669, 8.646, 10.69], [2.991, 4.05, 9.57], [7.906, 3.385, 8.897], [1.208, 2.088, 12.408], [3.947, 0.714, 7.926], [3.478, 8.388, 14.322], [9.305, 6.053, 7.448], [0.068, 1.097, 10.14], [6.349, 5.993, 7.402], [0.254, 7.508, 12.006], [4.277, 3.543, 10.42], [7.565, 9.588, 8.896], [6.233, 4.165, 5.466], [9.664, 5.194, 12.367], [6.339, 5.727, 5.796], [6.504, 0.295, 8.671], [4.985, 0.63, 9.176], [1.029, 8.83, 11.511], [2.498, 0.951, 5.781], [7.126, 8.416, 7.877], [6.422, 2.822, 6.333], [9.533, 4.225, 5.571], [9.172, 1.743, 12.284], [5.523, 7.359, 9.693], [3.819, 3.658, 11.984], [4.684, 9.879, 10.178], [5.906, 7.376, 8.108], [1.934, 2.878, 19.719], [8.732, 3.038, 19.564], [3.678, 1.791, 19.841], [8.832, 7.091, 23.34], [5.361, 8.277, 19.572], [1.829, 8.345, 21.756], [3.566, 9.672, 20.095], [1.832, 0.37, 21.951], [3.581, 9.757, 22.24], [5.331, 8.345, 21.758], [8.396, 3.088, 16.163], [0.084, 5.941, 23.764], [3.581, 3.134, 23.711], [8.832, 5.618, 21.954], [0.082, 8.381, 23.713], [5.33, 3.094, 21.755], [7.077, 3.133, 23.71], [7.081, 8.383, 23.716], [3.583, 0.694, 23.764], [3.122, 5.727, 16.566], [3.566, 4.304, 20.149], [0.074, 2.757, 15.955], [3.582, 4.506, 22.24], [0.082, 9.756, 22.242], [2.092, 3.914, 18.003], [7.081, 4.65, 15.933], [0.082, 3.133, 23.709], [7.08, 0.694, 23.769], [1.832, 3.096, 21.755], [7.081, 9.644, 20.093], [0.09, 3.932, 19.995], [3.582, 5.943, 23.767], [9.205, 6.99, 18.079], [8.831, 8.345, 21.758], [5.333, 0.37, 21.95], [0.538, 1.102, 17.045], [3.664, 7.165, 20.037], [5.33, 5.62, 21.951], [1.618, 6.633, 18.713], [7.081, 9.756, 22.244], [5.311, 9.749, 18.086], [1.833, 7.09, 23.338], [5.326, 2.96, 19.531], [1.392, 1.136, 18.908], [6.962, 0.486, 17.972], [8.83, 0.369, 21.955], [7.052, 1.79, 19.524], [5.332, 1.841, 23.338], [7.067, 7.117, 19.689], [8.831, 1.841, 23.34], [5.331, 7.091, 23.34], [7.08, 5.944, 23.764], [2.473, 9.173, 17.795], [3.571, 0.433, 18.287], [2.608, 1.41, 16.645], [0.082, 0.694, 23.765], [1.833, 1.843, 23.338], [0.044, 9.892, 16.171], [0.06, 9.092, 20.012], [1.963, 8.387, 19.635], [7.08, 4.507, 22.24], [7.359, 1.393, 16.21], [0.082, 4.506, 22.239], [5.112, 6.962, 17.996], [7.069, 4.273, 19.986], [8.8, 4.236, 17.894], [8.626, 8.389, 19.564], [1.834, 5.621, 21.948], [9.419, 8.195, 16.382], [3.578, 8.384, 23.71], [8.831, 3.095, 21.756], [3.565, 5.733, 18.6], [7.747, 10.16, 13.904], [7.843, 5.581, 13.878], [3.761, 6.24, 12.813], [2.582, 4.157, 14.207], [0.466, 6.908, 16.05], [8.84, 3.692, 14.35], [0.288, 5.356, 17.653], [0.337, 3.594, 13.632], [8.243, 7.394, 15.079], [3.496, 3.507, 16.333], [1.581, 5.122, 11.965], [9.27, 1.672, 18.117], [5.026, 4.304, 18.025], [6.934, 5.658, 17.964], [5.128, 1.741, 17.79], [4.159, 0.932, 12.837], [8.246, 9.359, 17.748], [2.488, 7.735, 16.111]]}, "structure_after_r2SCAN": {"cell_angstrom": [10.5, 10.5, 29.0], "elements": "Si O O O O O O O O O Si Si O Si O O O O O Si O O Si Si Si O O Si O O O O O Si Si Si Si O O O Si O Si O O Si O Si O O O O O O O Si Si O O Si O Si Si O O Si O O O O O Si Hf Hf O Hf Hf O O O Hf O Hf O O O O O O O O O O O Hf Hf O O O O O O O O O O O Hf O O O Hf O Hf Hf O Hf O O Hf O Hf Hf O O Hf O O Hf O O Hf Hf O Hf O O O Hf O Hf O O Hf Tl Y O O O O Y Y O Y O O O Y O Tl O Y", "tags": "010010000000111110100001100110100011110101010110101010110010011000011110111212122212222222211122112221121221121212111212122211122111212111121221111111111111111111", "positions_angstrom": [[1.001, 0.464, 6.229], [0.748, 9.142, 9.896], [0.733, 9.462, 5.602], [10.414, 1.648, 5.887], [2.616, 8.585, 11.678], [9.079, 9.995, 8.566], [3.467, 5.588, 7.441], [7.79, 6.24, 5.241], [2.524, 7.428, 5.616], [0.857, 7.606, 7.554], [3.625, 1.691, 6.692], [9.263, 5.832, 5.823], [6.717, 1.138, 12.346], [3.712, 7.993, 12.753], [6.904, 6.243, 11.836], [7.205, 3.732, 12.044], [5.511, 4.561, 10.171], [1.061, 4.887, 7.79], [0.413, 10.151, 12.266], [0.24, 6.236, 8.183], [2.949, 3.075, 7.179], [9.174, 3.035, 7.92], [0.988, 7.881, 5.951], [6.902, 4.951, 10.938], [2.971, 4.939, 12.676], [4.939, 6.402, 5.292], [7.831, 2.153, 5.862], [0.164, 1.184, 11.729], [0.152, 6.235, 9.799], [4.55, 7.909, 7.373], [4.709, 2.015, 10.062], [6.599, 3.22, 7.92], [0.977, 0.293, 7.834], [2.572, 4.368, 8.053], [7.705, 2.202, 11.694], [0.076, 10.374, 9.088], [0.223, 6.056, 11.416], [7.249, 9.118, 10.445], [10.41, 6.859, 5.231], [5.191, 8.439, 12.196], [3.802, 6.824, 6.408], [7.844, 2.241, 10.067], [9.294, 2.764, 6.297], [7.969, 4.793, 9.693], [5.089, 1.95, 6.025], [5.682, 8.659, 10.676], [2.983, 4.042, 9.565], [7.906, 3.385, 8.897], [1.3, 2.119, 12.313], [3.947, 0.714, 7.926], [3.399, 8.642, 14.158], [9.305, 6.053, 7.448], [0.046, 1.122, 10.116], [6.349, 5.993, 7.402], [0.269, 7.569, 12.012], [4.289, 3.561, 10.392], [7.565, 9.588, 8.896], [6.233, 4.165, 5.466], [9.637, 5.254, 12.246], [6.339, 5.727, 5.796], [6.504, 0.295, 8.671], [4.985, 0.638, 9.176], [1.037, 8.873, 11.467], [2.498, 0.951, 5.781], [7.126, 8.416, 7.877], [6.422, 2.822, 6.333], [9.533, 4.225, 5.571], [9.25, 1.865, 12.283], [5.511, 7.372, 9.686], [3.862, 3.766, 11.954], [4.695, 9.888, 10.17], [5.906, 7.376, 8.108], [1.932, 3.304, 19.34], [8.691, 3.454, 19.205], [3.679, 2.238, 19.451], [8.828, 7.529, 22.951], [5.361, 8.649, 19.189], [1.824, 8.783, 21.367], [3.563, 10.102, 19.716], [1.827, 0.808, 21.562], [3.577, 10.195, 21.851], [5.326, 8.783, 21.369], [8.336, 3.196, 15.935], [0.08, 6.379, 23.375], [3.577, 3.572, 23.322], [8.827, 6.056, 21.565], [0.077, 8.819, 23.324], [5.325, 3.532, 21.366], [7.073, 3.571, 23.321], [7.076, 8.821, 23.326], [3.578, 1.132, 23.375], [3.127, 6.14, 16.165], [3.546, 4.752, 19.764], [0.016, 2.704, 15.588], [3.577, 4.944, 21.85], [0.077, 10.194, 21.853], [2.103, 4.324, 17.622], [6.806, 4.555, 15.596], [0.078, 3.57, 23.32], [7.076, 1.132, 23.38], [1.827, 3.534, 21.366], [7.089, 10.062, 19.696], [0.076, 4.387, 19.572], [3.578, 6.381, 23.378], [9.326, 7.36, 17.853], [8.826, 8.783, 21.369], [5.329, 0.807, 21.561], [0.592, 1.215, 16.744], [3.63, 7.589, 19.636], [5.326, 6.058, 21.562], [1.635, 7.158, 18.155], [7.076, 10.194, 21.855], [5.313, 10.138, 17.727], [1.828, 7.528, 22.949], [5.337, 3.416, 19.171], [1.334, 1.57, 18.596], [6.99, 0.809, 17.701], [8.826, 0.807, 21.566], [7.026, 2.212, 19.179], [5.328, 2.279, 22.949], [7.057, 7.506, 19.249], [8.827, 2.279, 22.95], [5.326, 7.529, 22.951], [7.075, 6.382, 23.375], [2.398, 9.692, 17.442], [3.619, 0.85, 17.938], [2.611, 1.747, 16.324], [0.078, 1.131, 23.376], [1.828, 2.28, 22.949], [0.151, 9.932, 15.883], [0.059, 9.537, 19.642], [1.956, 8.831, 19.25], [7.075, 4.944, 21.85], [7.353, 1.462, 15.811], [0.078, 4.944, 21.85], [5.099, 7.392, 17.594], [7.083, 4.677, 19.637], [8.756, 4.579, 17.469], [8.636, 8.758, 19.227], [1.83, 6.058, 21.559], [9.288, 8.378, 16.1], [3.573, 8.822, 23.321], [8.826, 3.533, 21.367], [3.565, 6.171, 18.173], [7.745, 10.276, 13.909], [7.708, 5.65, 13.782], [3.737, 6.354, 12.776], [2.537, 4.271, 14.081], [0.257, 7.056, 15.617], [8.884, 3.958, 14.242], [0.267, 5.665, 17.363], [0.343, 3.652, 13.504], [7.823, 7.215, 15.4], [3.625, 3.847, 16.049], [1.594, 5.21, 11.837], [9.158, 1.978, 17.765], [5.032, 4.757, 17.68], [6.914, 6.114, 17.321], [5.156, 2.178, 17.413], [4.013, 0.984, 12.852], [8.258, 9.677, 17.403], [2.196, 8.113, 15.856]]}, "run_times": ["melt and quench of 2 cells with the learned potential PET-MAD, 64 runs (162 atoms): 1,993 to 5,493 s each on 4 vCPUs (AMD EPYC, Intel Xeon).", "r²SCAN relaxation, 126 runs (162 atoms): 98 to 1,571 s each on 16 vCPUs (AMD EPYC, Intel Xeon).", "HSE06 single point, 3 runs (162 atoms): 834 to 1,563 s each on 16 vCPUs (Intel Xeon)."]}